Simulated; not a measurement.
{"formula": "AgI", "space_group": "F-43m", "property": "second-order optical susceptibility", "method": {"name": "r²SCAN perturbation theory to third order, for the electrons at low frequency with the ions held, on the structure from r²SCAN+rVV10", "program": "The DFT code, with our own scripts for the figures over directions", "known_error": "In our tests on 17 crystals with gaps over 1.5 eV in r²SCAN, a main entry was typically 15% from the one measured with infrared light and at worst 3 times it, in NaNO₂, and small entries were far rougher."}, "notes": ["The response has local fields but no excitons, and keeps r²SCAN's own gap, which is about 1.8 eV on its k-mesh, though a mesh can miss the band edges.", "d is half of χ⁽²⁾, in Voigt's notation with x, y and z along a, b and c. Symmetry, and Kleinman's at low frequency, gives the entries that aren't listed, and all change sign in the inverted crystal.", "A powder's d is Kurtz and Perry's root mean square over orientations, which ignores phase matching. The largest d is a size, without its sign.", "A direction in square brackets is a lattice vector's.", "The values leave out spin–orbit coupling.", "The remaining notes are on the crystal's structure and ground state.", "A real form can lie above another if it is made at high pressure or temperature. DFT can also misrank two forms, as r²SCAN puts rutile above anatase, and hcp Co above bcc.", "r²SCAN+rVV10 puts Cu's and Ag's filled d levels too high, so such a compound's gap is typically 1 to 2 eV too narrow, and can close.", "With spin–orbit coupling a gap in r²SCAN+rVV10 is usually too narrow, so it needn't be nearer the real one than the gap without."], "values": {"powder_d_pm_per_V": 4.79, "largest_d_with_pump_and_harmonic_polarised_alike_pm_per_V": 6.54, "light_polarised_for_that_d": "along [111]", "d_pm_per_V": {"d14": 5.67}, "refractive_index": 2.171, "miller_ratio_pm_per_V": 0.094}, "measured": ["Measured: refractive index 2.22 (sphalerite, at 589 nm)."], "structure": {"cell": {"a": 6.518}, "sites": [["Ag", "4a", 0, 0, 0], ["I", "4c", 0.25, 0.25, 0.25]], "relaxed_in": "r²SCAN+rVV10", "starting_structure": "a measured one from the Crystallography Open Database"}, "ground_state": {"method": "r²SCAN+rVV10", "program": "dft", "energy_above_hull_meV_per_atom": 22, "magnetic_order": "none"}, "notes_on_the_results": {"notes": ["Miller's ratio is the powder's d over the cube of the mean linear susceptibility. The run bounds its own numerical error at 0.01 pm/V in an entry of d.", "The remaining notes are on the crystal's structure and ground state.", "The crystal lies 22 meV per atom above another structure of this formula, one from the Materials Project in space group P6_3mc."]}, "run_times": {"this_property": ["r²SCAN DFPT Raman tensors and χ⁽²⁾ with their ground state (2 atoms, 5×5×5 k-mesh, 8×8×8 k-mesh for the density and further k-points of its own for the field's response): 27 s on 16 vCPUs (Intel Xeon)."]}}